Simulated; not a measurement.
{"formula": "Sr2Pt4BiAs3", "space_group": "P-4m2", "property": "optical response and colour of a metal", "method": {"name": "r²SCAN", "program": "dft", "known_error": "In our tests on 21 metals, its reflectance near 633 nm missed the measured one by 4 percentage points in the median, but by 19 to 28 in copper, TiN and AuAl₂, and in an earlier test by 38 in VN."}, "notes": ["The spectrum is that of independent particles, without local fields or spin–orbit coupling. The free electrons' damping isn't calculated, but taken as 0.1 eV. The transitions between bands are smeared by 0.1 eV, and their lifetimes, which would smooth peaks and dips, are left out.", "A reflectance is a flat surface's at normal incidence, and the colour is that of its mirror reflection in daylight. They and ε are means over polarisations. The film is free-standing and has that mean ε, and the sunlight is AM1.5G. The sphere is far smaller than the wavelength, and a value for a range is a mean over photon energy. The dip is the lowest clear local minimum from 390 to 750 nm, and its place is only rough.", "The lowest plasmon is taken as the first energy at which ε₁ rises through zero with an ε₂ under 2, or under 5 if that zero is sharp. The strongest peak of energy loss can lie far higher. Over 8 eV ε₁ often grazes zero, so the plasmon can be many eV wide, and another zero could have counted. Its energy hasn't been tested against measurement."], "values": {"unscreened_plasma_energy_of_free_electrons_eV": 3.85, "least_unscreened_plasma_energy_over_polarisations_eV": 2.82, "polarisation_of_plasmon_and_onset": "across c", "lowest_plasmon_eV": 13.12, "interband_onset_eV": null, "reflectance_percent": {"450 nm": 35, "550 nm": 46, "633 nm": 50, "650 nm": 51}, "permittivity_at_633_nm": {"ε1": -2.7, "ε2": 12}, "dip_in_reflectance": {"wavelength_nm": 440, "reflectance_percent": 35}, "interband_ε2": {"0.5 eV": 86, "0.75 eV": 34, "1 eV": 20, "1.25 eV": 24, "1.5 eV": 19, "2 eV": 12, "3 eV": 9.6, "5 eV": 7.6}, "plasmonic_quality_−ε1/ε2_at_633_nm": 0.22, "colour_CIELAB": {"L*": 74, "a*": 0, "b*": 12, "C*": 12}, "sunlight_absorbed_by_an_opaque_piece_percent": 44, "daylight_through_a_10_nm_film_percent": 40, "width_of_hyperbolic_range_eV": 0.0, "absorption_of_a_small_sphere_in_water_um2_per_um3": {"400 to 700 nm": 23, "700 to 1350 nm": 6.9}, "mean_interband_ε2_from_800_to_2500_nm": 31}, "structure": {"cell": {"a": 4.525, "c": 10.43}, "sites": [["Sr", "2g", 0, 0.5, 0.2356], ["Pt", "1a", 0, 0, 0], ["Pt", "1b", 0.5, 0.5, 0], ["Pt", "2g", 0, 0.5, 0.6467], ["Bi", "1c", 0.5, 0.5, 0.5], ["As", "1d", 0, 0, 0.5], ["As", "2g", 0, 0.5, 0.88]], "relaxed_in": "r²SCAN", "starting_structure": "a calculated one from the Alexandria database"}, "ground_state": {"method": "r²SCAN", "program": "dft", "energy_above_hull_meV_per_atom": 130, "magnetic_order": "none"}, "notes_on_the_results": {"notes": ["The free electrons' plasma energy is 3.85 eV (4.3 across c and 2.8 along c). The plasmon is given for light polarised across c, where the crystal conducts best. That polarisation's ε₁ first rises through zero at 2.16 eV, but with an ε₂ of 10 that is too damped to count as a plasmon. The lowest zero that is sharp, or has little loss, is the plasmon at 13.12 eV.", "Up to 8 eV, the mean ε₂ of the transitions between bands has a local peak of 7.2 at 7.7 eV. For light polarised across c, the ε₂ of the transitions between bands is already over 1 at 0.3 eV, the lowest energy that is looked at, so no onset is given. A clear window, in which it stays under 1 just above the plasmon, is looked for only where the plasmon lies under 5 eV.", "At 633 nm, depending on the polarisation, it reflects 47% across c and 56% along c, a contrast of 9 points.", "Between 0.5 and 5 eV, a small sphere of it in water absorbs with its most prominent peak at 2.52 eV, where its cross-section for each volume is 27 μm² per μm³ and ε is −0.97 + 6.0i for the polarisation that absorbs most. By 5 eV that cross-section has risen further, to 44. The sphere's plasmon needs ε₁ near −3.5 and a small ε₂.", "From 6.76 eV to 7.74 eV, ε₁ is negative for one polarisation and positive for another, and that is the widest of several such stretches. But to count as hyperbolic it has to be larger in size than ε₂ in both, and no such range is 0.05 eV wide. Within that stretch it comes nearest at 7.12 eV, where ε is −0.97 + 5.9i across c and 1.4 + 5.4i along c."]}, "run_times": {"this_property": ["r²SCAN single point with independent-particle optics (10 atoms, 294 k-points, 147-point k-mesh for the optics, 169 bands, k·p interpolation between the k-points): 3.4 min on 4 vCPUs (Intel Xeon)."]}}